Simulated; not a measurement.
{"formula": "Y5ZrSb6", "space_group": "C2/m", "property": "Bader charges", "method": {"name": "r²SCAN+rVV10, with Bader's analysis of the density", "program": "our DFT code", "known_error": "In our tests on over 100 crystals, our DFT code's and VASP's mean charges of an element differed by 0.01 e in the median, and by about 0.3 e at most, in perchlorates, where our DFT code's match a calculation with all the electrons."}, "notes": ["A Bader charge is not an oxidation state: in a salt it's usually smaller, and in an alloy it also counts how the atoms share the space.", "Our own script averages the atoms' charges, and gives any maximum of the density on a bond between two like atoms of a non-metal or metalloid to those atoms.", "Electrons between the atoms, as in an electride, count as an atom's unless the density has a maximum there.", "The values leave out spin–orbit coupling."], "values": {"mean_charges_e": {"Y": 1.71, "Zr": 1.62, "Sb": -1.7}, "mean_basin_volumes_Å3": {"Y": 16.7, "Zr": 16.8, "Sb": 40.3}}, "structure": {"cell": {"a": 7.48, "b": 12.967, "c": 7.485, "beta": 109.48}, "sites": [["Y", "2a", 0, 0, 0], ["Y", "4g", 0, 0.3297, 0], ["Y", "4h", 0, 0.1655, 0.5], ["Zr", "2d", 0, 0.5, 0.5], ["Sb", "4i", 0.2585, 0, 0.7471], ["Sb", "8j", 0.2432, 0.3376, 0.7435]], "relaxed_in": "r²SCAN+rVV10", "starting_structure": "a calculated one from the Alexandria database"}, "ground_state": {"method": "r²SCAN+rVV10", "program": "our DFT code", "energy_above_hull_meV_per_atom": 22, "magnetic_order": "none"}, "run_times": {"this_property": ["Our DFT code, r²SCAN+rVV10 single point with Bader charges (12 atoms, 288 k-points): 23 s on 16 vCPUs (AMD EPYC)."]}}